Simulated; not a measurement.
{"formula": "OsSi", "space_group": "P2_13", "property": "relaxed structure and ground state", "method": {"name": "vdW-DF3-opt2", "program": "VASP 6.6.1", "in_general": "The crystal is relaxed with density functional theory in VASP, a plane-wave PAW code, using vdW-DF3-opt2, a nonlocal van der Waals functional, with spin. DFT starts from a learned potential's guess (PET-MAD or PET-OMat) where that lies near the starting structure, and from the starting structure too where the guess goes far. A few collinear magnetic orders are tried wherever a moment survives, and the relaxation keeps the starting symmetry unless such an order lowers it. All this is at 0 K, for perfectly ordered crystals, without zero-point energy, spin–orbit coupling or a Hubbard U. VASP gives the energies, forces and stresses, and our own optimiser moves the atoms and the cell, with the stress corrected for the finite cutoff."}, "structure": {"cell": {"a": 4.776}, "sites": [["Os", "4a", 0.1268, 0.1268, 0.1268], ["Si", "4a", 0.4144, 0.4144, 0.4144]], "relaxed_in": "vdW-DF3-opt2", "starting_structure": "a measured one from the Crystallography Open Database", "before_relaxation": {"space_group": "P2_13", "cell": {"a": 4.729}, "sites": [["Os", "4a", 0.11, 0.11, 0.11], ["Si", "4a", 0.41, 0.41, 0.41]]}}, "values": {"volume_Å3_per_atom": 13.62, "density_g_per_cm3": 13.31, "formation_energy_eV_per_atom": -0.325, "band_gap_eV": 0.49, "least_direct_gap_eV": 0.55, "magnetic_order": "none"}, "measured": ["Measured at an unlisted temperature: a = 4.729 Å (Korst et al., Journal of Physical Chemistry 61, 1541, 1957; COD 1527671). The relaxed volume is 3.0% larger. In the measured cell, the relaxed fractional coordinates put every atom within 0.14 Å of its measured place."], "notes_on_the_results": {"notes": ["Relaxed OsSi: space group P2_13, 8 atoms in the primitive cell, 13.62 Å³ per atom, 13.31 g/cm³", "Neighbours: Os has 7 Si (1 at 2.38, 3 at 2.42 and 3 at 2.78 Å) and 6 Os at 2.92 Å. Si has 7 Os (1 at 2.38, 3 at 2.42 and 3 at 2.78 Å). The shortest Si–Si distance is 2.97 Å.", "Formation energy: −0.325 eV per atom, from hcp Os (space group P6_3/mmc) and Si (space group Fd-3m).", "Magnetism: no moments survive from a start with parallel spins.", "Band gap (vdW-DF3-opt2): 0.49 eV, indirect, from a point near k = (0.28, 0, 0) to a point near k = (0.38, 0.08, 0). At their nearest, the two edges' k-points lie 0.16 Å⁻¹ apart. The least direct gap is 0.55 eV, at a point near k = (0.33, 0, 0). Here k is in the reciprocal axes of the conventional cell."]}, "run_times": {"this_calculation": ["VASP, vdW-DF3-opt2 single point, 3 runs (8 atoms): from 23 s (250 k-points) to 31 s (54 k-points, spin-polarised, light settings) on 16 vCPUs, summing to 80 s.", "The learned potential PET-OMat, finite-difference Hessian to precondition DFT's relaxation (8 atoms): 12 s on 4 vCPUs (AMD EPYC).", "VASP, vdW-DF3-opt2 relaxation (8 atoms, 5×5×5 k-mesh, 3 steps): 56 s on 16 vCPUs (AMD EPYC).", "VASP, vdW-DF3-opt2 single point with band energies (8 atoms, 250 k-points, bands at 105 k-points): 50 s on 16 vCPUs (Intel Xeon).", "Together these used 50 vCPU-minutes."]}}